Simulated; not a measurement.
{"formula": "CaMgNiH4", "space_group": "P2_13", "property": "spin–orbit splittings at the band edges", "method": {"name": "r²SCAN with spin–orbit coupling", "program": "dft", "known_error": "In our tests on 11 semiconductors with no atom heavier than tellurium, r²SCAN's split-off energies were typically 5% under the measured ones (in Carrier and Wei, arXiv:cond-mat/0403409), while its gaps are usually too narrow, and its spin splittings have had only one test against measurement (Sakano et al., arXiv:1205.3005)."}, "notes": ["The bands, and so the gap, were made self-consistent with spin–orbit coupling, with no atom moved.", "Coordinates of k are in the reciprocal axes of the conventional cell.", "The remaining notes are on the crystal's structure and ground state.", "The gap in r²SCAN is typically 20 to 30% too narrow, by our tests."], "structure": {"cell": {"a": 6.697}, "sites": [["Ca", "4a", 0.3212, 0.3212, 0.3212], ["Mg", "4a", 0.6643, 0.6643, 0.6643], ["Ni", "4a", 0.0461, 0.0461, 0.0461], ["H", "4a", 0.9103, 0.9103, 0.9103], ["H", "12b", 0.0483, 0.561, 0.2407]], "relaxed_in": "r²SCAN", "starting_structure": "a calculated one from the Materials Project"}, "values": {"r²SCAN_gap_without_the_coupling_eV": 2.17, "r²SCAN_gap_with_the_coupling_eV": 2.16, "valence_top_at": "near k = (0.38, 0.38, 0)", "conduction_bottom_at": "near k = (0.25, 0.08, 0)", "valence_spin_splitting_meV": 8, "conduction_spin_splitting_meV": 4}, "ground_state": {"method": "r²SCAN", "program": "dft", "energy_above_hull_meV_per_atom": 0, "magnetic_order": "none"}, "notes_on_the_results": {"notes": ["Without the coupling, neither edge is a threefold level that lies clear of the other bands, so no split-off energy is given.", "Spins at the valence edge: the band's two branches lie 7.8 meV apart. The edge lies 0.166 Å⁻¹ from M, where time reversal makes them meet, and 15 meV higher than the band there. That is more than the splitting, so the edge has been moved by something else, and no linear coefficient describes it.", "Spins at the conduction edge: the band's two branches lie 3.5 meV apart. The edge is a valley away from the k-points at which time reversal makes them meet, so it has no linear coefficient. Of such points the band comes nearest to the edge at Γ, 35 meV higher, near which its branches part by 2αk, with α of 0.10 eV Å in every direction."]}, "run_times": {"this_property": ["r²SCAN+SOC single point with band energies (28 atoms, 32 k-points, with a search for the band edges over many further k-points): 52 s on 16 vCPUs (AMD EPYC)."]}}